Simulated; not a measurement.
{"formula": "Ba2GaSbO6", "space_group": "Fm-3m", "property": "band gap", "method": {"name": "HSE06, without phonons or spin–orbit coupling, but for the values that name the coupling", "program": "dft", "known_error": "In our tests on 31 oxides and halides of Zn, Cd, Ga, In, Ge, Sn or Sb, HSE06's gap was nearly always narrower than the measured one, by 0.55 eV on average."}, "notes": ["The change that spin–orbit coupling makes to the gap is from HSE06 made self-consistent with it."], "values": {"band_gap_eV": 2.14, "gap_type": "direct", "valence_top_at": "Γ", "conduction_bottom_at": "Γ", "least_direct_gap_eV": 2.14, "band_gap_with_spin_orbit_eV": 2.14, "least_direct_gap_with_spin_orbit_eV": 2.14}, "structure": {"cell": {"a": 8.059}, "sites": [["Ba", "8c", 0.25, 0.25, 0.25], ["Ga", "4a", 0, 0, 0], ["Sb", "4b", 0.5, 0.5, 0.5], ["O", "24e", 0.2513, 0, 0]], "relaxed_in": "r²SCAN", "starting_structure": "a calculated one from the Alexandria database"}, "ground_state": {"method": "r²SCAN", "program": "dft", "energy_above_hull_meV_per_atom": 0, "band_gap_eV": 1.15, "band_gap_with_spin_orbit_eV": 1.15, "magnetic_order": "none"}, "run_times": {"this_property": ["HSE06 single point with band energies (10 atoms, 5×5×5 k-mesh, bands at 3 k-points): 21 s on 16 vCPUs (AMD EPYC).", "HSE06 single point (10 atoms, 3×3×3 k-mesh): 6 s on 16 vCPUs (AMD EPYC).", "HSE06+SOC single point (10 atoms, 3×3×3 k-mesh): 14 s on 16 vCPUs (AMD EPYC).", "Together these used 11 vCPU-minutes."]}}